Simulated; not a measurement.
{"formula": "Mg6In2N", "space_group": "P4/mmm", "property": "relaxed structure and formation energy", "method": {"name": "r²SCAN", "program": "dft", "known_error": "On alloys and other crystals with few anions or none in our tests, it missed measured formation enthalpies by 0.05 eV per atom and volumes by 1.5% on average. Its competing phases and elements may have used one too. Put on one zero, their energies agreed within 0.13 meV per atom in nine of ten, but about one magnetic run in fifty ended in another state."}, "notes": ["A learned potential took the relaxation's first steps, and DFT finished it. No distortion of lower symmetry was looked for, except any that an order of spins or orbitals brings, so the crystal may be unstable against one.", "The hull is built from a list of measured and predicted phases of these elements, in the same method. Most of those were relaxed by a learned potential and then loosely by DFT, which in a few left the potential's cell as it was.", "The states at the Fermi level are averaged over about 0.1 eV.", "A label such as Mg1 counts that element's sites, in the structure's order.", "The formation energy is relative to hcp Mg, tetragonal In and N₂ molecules."], "structure": {"cell": {"a": 4.415, "c": 8.783}, "sites": [["Mg", "2e", 0, 0.5, 0.5], ["Mg", "2f", 0, 0.5, 0], ["Mg", "2g", 0, 0, 0.2402], ["In", "2h", 0.5, 0.5, 0.2637], ["N", "1a", 0, 0, 0]], "relaxed_in": "r²SCAN", "before_relaxation": {"source": "a calculated one, made by putting other elements into a structure from the Materials Project or the Crystallography Open Database and relaxing it with the learned potential PET-OMat", "space_group": "P4/mmm", "cell": {"a": 4.421, "c": 8.988}, "sites": [["Mg", "2e", 0, 0.5, 0.5], ["Mg", "2f", 0, 0.5, 0], ["Mg", "2g", 0, 0, 0.2387], ["In", "2h", 0.5, 0.5, 0.265], ["N", "1a", 0, 0, 0]]}}, "values": {"formation_energy_eV_per_atom": -0.309, "energy_above_hull_meV_per_atom": 36, "cohesive_energy_eV_per_atom": 2.52, "band_gap_eV": 0.0, "states_at_fermi_level_per_eV_per_atom": 0.29, "unenhanced_sommerfeld_coefficient_mJ_per_K2_per_mol_of_atoms": 0.7, "density_g_per_cm3": 3.78, "volume_Å3_per_atom": 19.02, "magnetic_order": "none", "dimensions_of_bonding": 3, "is_polar": false, "nearest_neighbours_Å": {"Mg–N": 2.11, "Mg–In": 3.03}, "neighbours": {"Mg1": "4 In at 3.03 Å and 8 Mg (4 at 3.12 and 4 at 3.18 Å) [cuboctahedron]", "Mg2": "2 N at 2.21 Å (180° apart), 8 Mg (4 at 3.05 and 4 at 3.12 Å) and 4 In at 3.20 Å", "Mg3": "1 N at 2.11 Å, 8 Mg (4 at 3.05 and 4 at 3.18 Å) and 4 In at 3.13 Å", "In": "12 Mg (4 at 3.03, 4 at 3.13 and 4 at 3.20 Å) [cuboctahedron]", "N": "6 Mg (2 at 2.11 and 4 at 2.21 Å) [NMg₆ octahedron]"}, "lowest_mixture_of_other_formulas": [{"formula": "Mg5In2", "space_group": "Ibam", "share_of_atoms": 0.389, "formation_energy_eV_per_atom": -0.119, "structure_is_from": "the Materials Project"}, {"formula": "Mg2In", "space_group": "P-62m", "share_of_atoms": 0.333, "formation_energy_eV_per_atom": -0.13, "structure_is_from": "the Materials Project"}, {"formula": "Mg3N2", "space_group": "Ia-3", "share_of_atoms": 0.278, "formation_energy_eV_per_atom": -0.922, "structure_is_from": "the Materials Project"}], "energy_above_that_mixture_meV_per_atom": 36}, "notes_on_the_results": {"notes": ["Another structure of this formula, one from Alexandria in space group Fm-3m, lies 1 meV per atom above the crystal, which counts as a tie, and has nearly the same volume.", "No lower state came from starting with parallel or opposed spins."]}, "run_times": {"relaxation_and_ground_state": ["The learned potential PET-MAD, first guess at the structure, which DFT may not use (9 atoms): 13 s on 4 vCPUs (Intel Xeon).", "r²SCAN single point, 12 runs: from 5 s (9 atoms, 192 k-points, light settings) to 55 s (18 atoms, 100 k-points, spin-polarised, light settings) on 4 vCPUs, summing to 2.4 min.", "r²SCAN relaxation, 2 runs (9 atoms, 5 steps): 9 s (216 k-points) and 25 s (512 k-points) on 4 vCPUs (Intel Xeon 6975P-C).", "r²SCAN single point with band energies (9 atoms, 294 k-points, bands at 144 k-points): 18 s on 4 vCPUs (Intel Xeon Platinum 8488C).", "Together these used 14 vCPU-minutes."]}}